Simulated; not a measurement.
{"formula": "Hf2TaNbC4", "space_group": "P2/m", "property": "Bader charges", "method": {"name": "r²SCAN, with Bader's analysis of the density", "program": "our DFT code", "known_error": "In our tests on over 100 crystals, our DFT code's and VASP's mean charges of an element differed by 0.01 e in the median, and by about 0.3 e at most, in perchlorates, where our DFT code's match a calculation with all the electrons."}, "notes": ["A Bader charge is not an oxidation state: in a salt it's usually smaller, and in an alloy it also counts how the atoms share the space.", "Our own script averages the atoms' charges, and gives any maximum of the density on a bond between two like atoms of a non-metal or metalloid to those atoms.", "Electrons between the atoms, as in an electride, count as an atom's unless the density has a maximum there.", "The values leave out spin–orbit coupling."], "values": {"mean_charges_e": {"Hf": 2.03, "Ta": 2.04, "Nb": 1.88, "C": -2.0}, "mean_basin_volumes_Å3": {"Hf": 10.9, "Ta": 11.0, "Nb": 11.0, "C": 12.6}}, "structure": {"cell": {"a": 5.567, "b": 3.213, "c": 5.582, "beta": 109.46}, "sites": [["Hf", "1a", 0, 0, 0], ["Hf", "1e", 0.5, 0.5, 0], ["Ta", "1f", 0, 0.5, 0.5], ["Nb", "1g", 0.5, 0, 0.5], ["C", "2m", 0.2454, 0, 0.7412], ["C", "2n", 0.2511, 0.5, 0.2579]], "relaxed_in": "r²SCAN", "starting_structure": "a calculated one from the Alexandria database"}, "ground_state": {"method": "r²SCAN", "program": "our DFT code", "energy_above_hull_meV_per_atom": 0, "magnetic_order": "none"}, "run_times": {"this_property": ["Our DFT code, r²SCAN single point with Bader charges (8 atoms, 972 k-points): 14 s on 16 vCPUs (AMD EPYC)."]}}